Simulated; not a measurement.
{"formula": "MgSn2", "space_group": "R-3m", "property": "Mössbauer parameters", "of": {"nucleus": "119Sn"}, "method": {"name": "r²SCAN", "program": "dft", "known_error": "In our tests its isomer shifts missed 27 measured ones by 0.12 mm/s on average, and its splittings were typically a quarter off, and too large for tin(II)."}, "notes": ["The parameters are for atoms at rest. Velocities are for the γ ray of 23.87 keV. The splitting has the sign of eQVzz, for the excited level's tabulated quadrupole moment Q of −132 mb (Stone, IAEA, INDC(NDS)-0833, 2021).", "The isomer shift is against CaSnO₃ or SnO₂, from the density at the nucleus by a straight line that is fitted to the measured shifts of 27 sites. How well it ranks similar crystals hasn't been tested.", "Spin–orbit coupling is left out, which can move the gradients at and beside Sn. In our tests it moved some heavy elements' by next to nothing, and Bi's in Bi₂Se₃ by over half.", "The remaining notes are on the crystal's structure and ground state.", "r²SCAN puts grey tin, the reference for Sn, about 0.1 eV per atom too far below white tin, the metal (against the real difference in Mehl et al., arXiv:2010.07168). So a metal's formation energy can be about 0.1 eV too high for each Sn atom, as our fit to measured intermetallics also finds, with a wide scatter. That changes its energy above the hull only where elemental Sn is a competing phase."], "caution": "The crystal's structure or ground state is in some doubt; see the notes after the results.", "structure": {"cell": {"a": 4.524, "c": 14.033}, "sites": [["Mg", "3a", 0, 0, 0], ["Sn", "6c", 0, 0, 0.2197]], "relaxed_in": "r²SCAN", "starting_structure": "a guess, made by putting other elements into a known structure and scaling its cell"}, "values": {"sites": {"Sn": {"isomer_shift_mm_per_s": 2.32, "quadrupole_splitting_mm_per_s": 0.2, "Vzz_1e21_V_per_m2": -2.42, "asymmetry": 0, "Vzz_axis": "along c (towards a neighbouring Mg)"}}}, "ground_state": {"method": "r²SCAN", "program": "dft", "energy_above_hull_meV_per_atom": 94, "magnetic_order": "none"}, "notes_on_the_results": {"notes": ["By Löwdin's projections, Sn's valence shell holds 1.64 s and 2.97 p electrons, of which the p orbital along the axis of Vzz holds 1.09 electrons, and the two across it 0.94 each on average. These counts move charge from anions to cations, so they compare only between sites with like neighbours, and to about 0.03 electron. In our tests an imbalance of under 0.2 electron followed the gradient poorly. In a few test crystals an s electron was worth about +3.6 mm/s of shift, and a p electron −0.4.", "The remaining notes are on the crystal's structure and ground state.", "The crystal's relaxation moved far from the starting structure."]}, "run_times": {"this_property": ["r²SCAN single point with electric field gradients (3 atoms, 12,800 k-points): 7 s on 16 vCPUs (AMD EPYC).", "r²SCAN single point with electric field gradients (3 atoms, 5,488 k-points): 15 s on 4 vCPUs (AMD EPYC).", "r²SCAN single point (3 atoms, 2,700 k-points): 14 s on 4 vCPUs (AMD EPYC).", "Together these used 3.8 vCPU-minutes."]}}